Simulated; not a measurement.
{"formula": "SbCl3", "space_group": "Pnma", "property": "orbital make-up of the electronic states", "method": {"name": "r²SCAN+rVV10, with Löwdin's projections of the states", "program": "our DFT code", "known_error": "In our tests on 61 crystals, our DFT code and VASP agreed within 0.05 eV on a centre and 1 point on a share nine times in ten, but another choice of orbitals often changes a share by 10 to 60% of itself, and typically moves a centre by 0.1 eV, or by 0.3 for an early metal's d and 0.7 for a metal's p."}, "notes": ["Our DFT code projects the states on free atoms' orbitals, made orthogonal by Löwdin's method, and our own script averages over energy, so counts and shares are approximate.", "A shell's centre is the mean energy of the middle 80% of its filled states, over all its element's atoms, and its marks are the means around their 10% and 90% points. Its count includes its share of the bonds, so a formally empty shell has one too.", "Energies are from the valence-band top, and states are counted down to −17 eV. A shell may have gaps between its marks, so its centre is a mean and needn't be a level. Weight in a distant band can pull a mark far out, and the centre too.", "The shares of the highest filled and the lowest empty state are means over any states that are degenerate with them. Those within 0.3 eV can differ, since a flatter band nearby can outweigh that state.", "The rest of the states lies in shells that aren't named, such as most elements' outer s, or in no orbital, as between the atoms.", "These states are calculated without spin–orbit coupling, which would split Sb 5p.", "The remaining notes are on the crystal's structure and ground state.", "In a crystal of molecules, the gap in r²SCAN+rVV10 was typically 35 to 45% narrower than by G₀W₀ in our tests."], "values": {"filled_shells": {"Sb 5s": {"electrons_per_atom": 1.9, "centre_eV": -6.86, "lower_mark_eV": -13.1, "upper_mark_eV": -0.4}, "Sb 5p": {"electrons_per_atom": 2.0, "centre_eV": null, "lower_mark_eV": null, "upper_mark_eV": -0.9}, "Cl 3p": {"electrons_per_atom": 5.4, "centre_eV": -1.77, "lower_mark_eV": -4.0, "upper_mark_eV": -0.5}}, "shares_within_0.3_eV_of_the_valence_band_top_percent": {"Cl 3p": 71, "Sb 5s": 17, "Sb 5p": 11, "the rest": 1}, "shares_within_0.3_eV_of_the_conduction_band_bottom_percent": {"Sb 5p": 66, "Cl 3p": 22, "Sb 5s": 1, "the rest": 11}, "shares_of_the_highest_filled_state_percent": {"Cl 3p": 69, "Sb 5s": 19, "Sb 5p": 11, "the rest": 1}, "shares_of_the_lowest_empty_state_percent": {"Sb 5p": 67, "Cl 3p": 20, "Sb 5s": 2, "the rest": 11}}, "structure": {"cell": {"a": 7.929, "b": 9.096, "c": 6.262}, "sites": [["Sb", "4c", 0.0197, 0.25, 0.0205], ["Cl", "4c", 0.4377, 0.25, 0.8438], ["Cl", "8d", 0.1792, 0.5652, 0.8687]], "relaxed_in": "r²SCAN+rVV10", "starting_structure": "a calculated one from the Materials Project"}, "ground_state": {"method": "r²SCAN+rVV10", "program": "our DFT code", "energy_above_hull_meV_per_atom": 0, "magnetic_order": "none"}, "notes_on_the_results": {"notes": ["Part of Sb 5p lies far down, among the s bands, which pull its lower mark down to −14.3 eV, and can pull its centre too, which comes out at −4.25 eV, so neither is given as a value."]}, "run_times": {"this_property": ["Our DFT code, r²SCAN+rVV10 single point with density of states (16 atoms, 48 k-points, 378-point k-mesh for the density of states): 22 s on 16 vCPUs (AMD EPYC)."]}}